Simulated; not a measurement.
{"formula": "Bi2PdF8", "space_group": "C2/m", "property": "magnetic ordering temperature, exchange couplings and magnons", "method": {"name": "r²SCAN+rVV10 fit to collinear orders' energies, with a classical Monte Carlo", "program": "The DFT code and UppASD 6.0.2", "known_error": "On insulators in our tests, it came within a quarter of the measured ordering temperature for 8 of 17, and was mostly too high."}, "notes": ["The couplings are from the energies of collinear orders, with the relaxed crystal held. 10 runs were made, in cells of up to 22 atoms. The k-meshes have 36 points.", "The Curie–Weiss temperature is much rougher than an ordering temperature, and can have the wrong sign where couplings compete.", "A coupling's neighbours are the number of such pairs that an atom of its first site has, on average.", "With the same couplings, quantum spins S would have mean-field and Curie–Weiss temperatures (S + 1)/S times as large as these classical ones.", "The values leave out spin–orbit coupling.", "The remaining notes are on the crystal's structure and ground state.", "Without a U, the gap in r²SCAN+rVV10 of a compound with moments on an open d shell can be several times too narrow.", "r²SCAN+rVV10 can choose the wrong magnetic order, or give one to a crystal that really has none."], "caution": "Some of these results are doubtful; see the notes after them.", "structure": {"cell": {"a": 13.576, "b": 3.68, "c": 5.846, "beta": 103.52}, "sites": [["Bi", "4i", 0.3288, 0, 0.3103], ["Pd", "2a", 0, 0, 0], ["F", "4i", 0.0964, 0, 0.5054], ["F", "4i", 0.1616, 0, 0.9831], ["F", "4i", 0.2907, 0, 0.6677], ["F", "4i", 0.4874, 0, 0.2095]], "relaxed_in": "r²SCAN+rVV10", "starting_structure": "a calculated one from the Alexandria database"}, "values": {"neel_temperature_K": null, "mean_field_temperature_K": 160, "curie_weiss_temperature_K": -165, "model_keeps_the_order": true, "magnon_bandwidth_meV": 42, "fastest_magnon_speed_km_per_s": 23, "mean_spins_with_what_they_induce_μB": {"Pd": 2.0}, "chief_couplings": [{"pair": "Pd–Pd", "distance_Å": 3.68, "neighbours": 2, "spins": "opposed", "J_meV": -20.7}, {"pair": "Pd–Pd", "distance_Å": 7.03, "neighbours": 4, "spins": "half opposed", "J_meV": -0.27}]}, "ground_state": {"method": "r²SCAN+rVV10", "program": "dft", "energy_above_hull_meV_per_atom": 61, "magnetic_order": "antiferromagnetic"}, "notes_on_the_results": {"notes": ["They are fitted to E = −Σ J e·e over pairs of unit vectors, so a positive J favours parallel spins. There are 4 couplings, out to 7.0 Å, which take in those of longer bonds. Of the couplings, 2 are too small to tell from none, and taken as none. The model lacks a coupling between spins two steps apart along a row of neighbours, at 7.4 Å, which no order in a merely doubled cell can show. The fit misses the energies by 0.02 meV per spin, where those energies span 42 meV per spin.", "All of one atom's couplings add up to: Pd +41.5 meV. In such a sum each counts as positive where it favours this order. In the model, parallel spins lie 42 meV per spin above this order, with the structure held.", "In the model this order is stable against every small turn, so no spiral, canting or other order lies lower. But the coupling that the model lacks, two steps along a row, can turn such an order into a spiral, and usually lowers the ordering temperature. So a spiral isn't ruled out for the crystal.", "In a classical Monte Carlo (UppASD) it orders at 5.5 K, against 160 K in mean field. Its couplings of over a twentieth of the strongest join the spins only into chains. The Monte Carlo's figure then rests on what little holds the order together, and on the shape of the sample that was simulated, so it isn't given as a value. Whether and where the real crystal orders would also depend on quantum fluctuations and on the anisotropy, which is left out.", "The magnons are from linear spin-wave theory without anisotropy. The long waves' speed in the slowest direction couldn't be settled."]}, "run_times": {"this_property": ["r²SCAN+rVV10 single point, 10 runs (22 atoms, 36 k-points, spin-polarised): 7 to 9 s each on 16 vCPUs (AMD EPYC), summing to 81 s.", "UppASD, classical Heisenberg Monte Carlo temperature scan with the model's ground state and spin waves (2 spins and 6 couplings per cell, supercells of some thousands of spins): 28 s on 16 vCPUs (AMD EPYC).", "Together these used 29 vCPU-minutes."]}}